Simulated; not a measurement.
{"formula": "RbKFe4S6", "space_group": "Amm2", "property": "orbital make-up of the electronic states", "method": {"name": "r²SCAN, with Löwdin's projections of the states", "program": "our DFT code", "known_error": "In our tests on 61 crystals, our DFT code and VASP agreed within 0.05 eV on a centre and 1 point on a share nine times in ten, but another choice of orbitals often changes a share by 10 to 60% of itself, and typically moves a centre by 0.1 eV, or by 0.3 for an early metal's d and 0.7 for a metal's p."}, "notes": ["Our DFT code projects the states on free atoms' orbitals, made orthogonal by Löwdin's method, and our own script averages over energy, so counts and shares are approximate.", "A shell's centre is the mean energy of the middle 80% of its filled states, over all its element's atoms, and its marks are the means around their 10% and 90% points. Its count includes its share of the bonds, so a formally empty shell has one too.", "Energies are from the valence-band top, and states are counted down to −12 eV, or −17 for Rb 4p, K 3p and S 3p. A shell may have gaps between its marks, so its centre is a mean and needn't be a level. Weight in a distant band can pull a mark far out, and the centre too.", "The shares of the highest filled and the lowest empty state are means over any states that are degenerate with them. Those within 0.3 eV can differ, since a flatter band nearby can outweigh that state.", "The rest of the states lies in shells that aren't named, such as most elements' outer s, or in no orbital, as between the atoms. Most metals' empty p shells aren't projected on, so their neighbours' counts and shares take in part of that weight.", "These states are calculated without spin–orbit coupling, which would split Rb 4p.", "The remaining notes are on the crystal's structure and ground state.", "r²SCAN can choose the wrong magnetic order, or give one to a crystal that really has none."], "caution": "The crystal's structure or ground state is in some doubt; see the notes after the results.", "values": {"filled_shells": {"Rb 4p": {"electrons_per_atom": 6.0, "centre_eV": -10.55, "lower_mark_eV": -10.6, "upper_mark_eV": -10.5}, "K 3p": {"electrons_per_atom": 6.0, "centre_eV": -13.68, "lower_mark_eV": -13.7, "upper_mark_eV": -13.6}, "Fe 3d": {"electrons_per_atom": 6.4, "centre_eV": -3.12, "lower_mark_eV": -5.0, "upper_mark_eV": -0.6}, "S 3p": {"electrons_per_atom": 4.8, "centre_eV": -2.9, "lower_mark_eV": -5.1, "upper_mark_eV": -0.7}}, "shares_within_0.3_eV_of_the_valence_band_top_percent": {"Fe 3d": 62, "S 3p": 33, "the rest": 5}, "shares_within_0.3_eV_of_the_conduction_band_bottom_percent": {"Fe 3d": 76, "S 3p": 18, "the rest": 6}, "shares_of_the_highest_filled_state_percent": {"Fe 3d": 78, "S 3p": 18, "the rest": 4}, "shares_of_the_lowest_empty_state_percent": {"Fe 3d": 77, "S 3p": 18, "the rest": 6}}, "structure": {"cell": {"a": 5.479, "b": 9.154, "c": 11.313}, "sites": [["Rb", "2a", 0, 0, 0], ["K", "2b", 0.5, 0, 0.3416], ["Fe", "8f", 0.2499, 0.1459, 0.6697], ["S", "2a", 0, 0, 0.5551], ["S", "2b", 0.5, 0, 0.7846], ["S", "4d", 0, 0.2211, 0.2787], ["S", "4e", 0.5, 0.2269, 0.0567]], "relaxed_in": "r²SCAN", "starting_structure": "a calculated one from the Materials Project"}, "ground_state": {"method": "r²SCAN", "program": "our DFT code", "energy_above_hull_meV_per_atom": 1, "magnetic_order": "antiferromagnetic"}, "notes_on_the_results": {"notes": ["The highest energy at which Rb 4p holds most of the states is −10.49 eV, and the next band begins 4.80 eV above that. The highest energy at which K 3p holds most of the states is −13.64 eV, with no empty range between that and the next filled states.", "The remaining notes are on the crystal's structure and ground state.", "Without a U, the gap in r²SCAN of a compound with moments on an open d shell can be several times too narrow."]}, "run_times": {"this_property": ["Our DFT code, r²SCAN single point with density of states (24 atoms, 45 k-points, 300-point k-mesh for the density of states, spin-polarised): 81 s on 16 vCPUs (AMD EPYC)."]}}